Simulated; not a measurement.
{"formula": "AgReO4", "space_group": "I4_1/a", "property": "band gap under pressure", "method": {"name": "r²SCAN, from cells of slightly less and more volume with the shape and atoms relaxed, at 0 K", "program": "dft", "known_error": "In our tests of r²SCAN on nine mostly stiff crystals without moments, the gap's dE/d ln V was on average 1.0 eV from the measured one and its dE/dP 7 meV per GPa, though a soft crystal's error per GPa can be many times that."}, "notes": ["The slopes leave out spin–orbit coupling, which can change them.", "The remaining notes are on the crystal's structure and ground state.", "r²SCAN puts Cu's and Ag's filled d levels too high, so such a compound's gap is typically 0.8 to 1.5 eV too narrow, and can close."], "structure": {"origin_choice": 2, "cell": {"a": 5.366, "c": 11.583}, "sites": [["Ag", "4a", 0, 0.25, 0.125], ["Re", "4b", 0, 0.25, 0.625], ["O", "16f", 0.1361, 0.02, 0.7097]], "relaxed_in": "r²SCAN", "starting_structure": "a measured one from the Crystallography Open Database"}, "values": {"gap_slope_with_pressure_meV_per_GPa": -104, "gap_slope_with_log_volume_eV": 5.0, "least_direct_gap_slope_with_log_volume_eV": 4.17, "hydrostatic_bulk_modulus_GPa": 48.1}, "measured": ["Measured: bulk modulus 31 GPa."], "ground_state": {"method": "r²SCAN", "program": "dft", "energy_above_hull_meV_per_atom": 0, "band_gap_eV": 2.45, "band_gap_with_spin_orbit_eV": 2.37, "magnetic_order": "none"}, "notes_on_the_results": {"notes": ["With 2% less and more volume (steps of 0.02 in ln V), and the shape and atoms relaxed, the pressure changes by +1.04 and −0.89 GPa, which is a bulk modulus of 48.1 GPa. Each 1% of volume changes a by 0.40% and c by 0.21%.", "The r²SCAN gap changes by −99 meV when squeezed and by +100 meV when stretched, so dE/d ln V is 5.00 eV and dE/dP is −103.8 meV per GPa.", "The least direct gap changes by −82 meV when squeezed and by +84 meV when stretched, so its dE/d ln V is 4.17 eV and its dE/dP is −86.6 meV per GPa."]}, "run_times": {"this_property": ["r²SCAN relaxation in a fixed cell, 7 runs (12 atoms, 245 k-points): from 6 s (1 step) to 11 s (4 steps) on 16 vCPUs (AMD EPYC), summing to 58 s.", "r²SCAN single point with band energies, 3 runs (12 atoms, 75 k-points, bands at 29 k-points): 8 to 9 s each on 4 vCPUs (AMD EPYC), summing to 26 s.", "Together these used 17 vCPU-minutes."]}}